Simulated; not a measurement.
{"formula": "FeF3", "space_group": "Fd-3m", "property": "lattice thermal conductivity", "of": {"temperature_K": 600}, "method": {"name": "the phonons' Boltzmann equation with three-phonon, four-phonon and isotope scattering but none by spins, and wave-like tunnelling between branches, on forces from r²SCAN+U", "program": "The DFT code, phono3py 4.13 and FourPhonon 1.3, with our own scripts for the force constants", "known_error": "In our test of r²SCAN near 300 K on 7 crystals with such strongly damped phonons, it was typically a factor of 1.4 from the measured value, and mostly too low. None of those was a metal or a magnet, or held hydrogen."}, "notes": ["The conductivity is a mean over directions, for the perfect lattice as it is at 0 K, whether or not that survives to this temperature.", "The force constants were fitted to the forces in 20 randomly displaced supercells, with Born charges found by perturbation theory with PBEsol+U, on the crystal as relaxed in that, with a U of 3.5 eV on Fe.", "The strongest bonds set the cubic forces' share, which says little of a loosely held atom.", "The carriers' medians are weighted by the heat that each mode carries, and that of the free path needn't be the product of the other two. These medians follow whichever modes still carry the heat, so more scattering can raise them.", "Branches are counted from the lowest at each wavevector.", "The phonons' mesh has 343 wavevectors, and a listed mode's share of the heat is that of all its equivalent wavevectors together. The modes nearest Γ also stand for the longer waves that the mesh misses, so their shares, and those of the lowest frequencies, depend on the mesh. The four-phonon rates are sampled at random, so the lifetime and share of a mode that is scattered mostly that way can be far off.", "Tunnelling between branches is in the conductivity, and is left out of the shares of the heat and of the medians.", "The heat capacity and the diffusivity too are the vibrations' alone.", "Wavevectors q are in the reciprocal axes of the conventional cell.", "The remaining notes are on the crystal's structure and ground state.", "A real form can lie above another if it is made at high pressure or temperature. DFT can also misrank two forms, as r²SCAN puts rutile above anatase, and hcp Co above bcc.", "In our tests on five chlorides and bromides, the gap in r²SCAN with a U was up to 1.5 eV too narrow. We have tested no fluoride, whose gap may be several eV too narrow.", "r²SCAN+U can choose the wrong magnetic order, or give one to a crystal that really has none."], "caution": "Some of these results are doubtful; see the notes after them.", "values": {"conductivity_W_per_m_K": 2.6, "isotopically_pure_conductivity_W_per_m_K": 2.6, "conductivity_in_100_nm_grains_W_per_m_K": 2.2, "frequency_below_which_heat_is_carried_in_100_nm_grains_cm-1": {"50%": 62, "90%": 290}, "percent_of_heat_by_the_lowest_three_branches_in_100_nm_grains": 67, "lattice_thermal_diffusivity_mm2_per_s": 1.2, "isochoric_heat_capacity_MJ_per_m3_K": 2.26, "heat_carriers": {"median_free_path_nm": 13, "median_speed_km_per_s": 3.1, "median_lifetime_ps": 4.0, "percent_of_heat_capacity_that_carries_half_the_heat": 0.96}, "frequency_below_which_heat_is_carried_cm-1": {"50%": 60, "90%": 255}, "percent_of_heat_by_frequency_cm-1": {"0 to 50": 20, "50 to 100": 60, "100 to 150": 5, "150 to 200": 1, "200 to 250": 4, "250 to 300": 3, "300 to 350": 3, "over 350": 5}, "percent_of_heat_by_branch": {"1": 17, "2": 30, "3": 25, "4": 6, "5": 3, "6": 1, "7 to 48": 18}, "modes_that_carry_the_most_heat": [{"branch": 3, "at": "q = (1/7, 1/7, 1/7)", "equivalent_wavevectors": 8, "frequency_cm-1": 51, "speed_km_per_s": 6.0, "lifetime_ps": 9.8, "percent_of_heat": 11.7}, {"branch": 3, "at": "q = (2/7, 0, 0)", "equivalent_wavevectors": 6, "frequency_cm-1": 54, "speed_km_per_s": 5.5, "lifetime_ps": 8.5, "percent_of_heat": 5.9}, {"branch": 2, "at": "q = (3/7, 1/7, 1/7)", "equivalent_wavevectors": 24, "frequency_cm-1": 54, "speed_km_per_s": 3.3, "lifetime_ps": 6.4, "percent_of_heat": 5.0}, {"branch": 2, "at": "q = (1/7, 1/7, 1/7)", "equivalent_wavevectors": 8, "frequency_cm-1": 27, "speed_km_per_s": 2.9, "lifetime_ps": 18, "percent_of_heat": 4.9}, {"branch": 1, "at": "q = (1/7, 1/7, 1/7)", "equivalent_wavevectors": 8, "frequency_cm-1": 27, "speed_km_per_s": 2.9, "lifetime_ps": 18, "percent_of_heat": 4.9}, {"branch": 2, "at": "q = (2/7, 2/7, 0)", "equivalent_wavevectors": 12, "frequency_cm-1": 51, "speed_km_per_s": 3.5, "lifetime_ps": 7.3, "percent_of_heat": 3.5}, {"branch": 2, "at": "q = (3/7, 3/7, 1/7)", "equivalent_wavevectors": 24, "frequency_cm-1": 62, "speed_km_per_s": 3.5, "lifetime_ps": 4.2, "percent_of_heat": 3.2}, {"branch": 1, "at": "q = (2/7, 0, 0)", "equivalent_wavevectors": 6, "frequency_cm-1": 35, "speed_km_per_s": 3.3, "lifetime_ps": 12, "percent_of_heat": 2.9}], "heat_capacity_weighted_anharmonic_linewidth_percent_of_frequency": 6.3, "cubic_forces_at_classical_thermal_displacements_percent_of_harmonic": 27, "four_phonon_percent_of_heat_carrying_phonons_scattering": 19, "tunnelling_percent_of_conductivity": 27}, "structure": {"origin_choice": 2, "cell": {"a": 10.363}, "sites": [["Fe", "16c", 0, 0, 0], ["F", "48f", 0.3106, 0.125, 0.125]], "relaxed_in": "r²SCAN+U (U = 2.5 eV on Fe)", "starting_structure": "a measured one from the Crystallography Open Database"}, "ground_state": {"method": "r²SCAN+U", "program": "dft", "energy_above_hull_meV_per_atom": 31, "magnetic_order": "antiferromagnetic"}, "notes_on_the_results": {"notes": ["The forces are those of the antiferromagnetic state that was calculated, at 0 K. Its spins then have less symmetry than the crystal, so the fit averages the force constants over their domains, and misses the harmonic forces by 2.1%. Heat that the spins carry is left out, and so is their scattering of phonons. That scattering would lower the lattice's part, above all where the spins are disordered. In our test at 300 K, MnF₂, MnO and MnTe, and NiO and Fe₂O₃ with a U, came out at 0.7 to 1.4 times their measured conductivities, but Cr₂O₃ at 3.4 times.", "The conductivity would be 18% higher without four-phonon scattering, and unchanged in the relaxation-time approximation.", "Our own correction for the longest sound waves, which phono3py's mesh samples poorly, gives 11% of the conductivity.", "The grains' walls are taken to scatter every phonon. The conductivity in grains includes 0.69 W/(m K) of tunnelling, which was calculated again with the walls' scattering added to the modes' widths.", "Tunnelling isn't calculated again for the mean values without four-phonon scattering and with one isotope of each element, but is held at 0.70 W/(m K).", "By the fitted force constants, the lowest optical mode at Γ is 95 cm⁻¹, with 56% of its kinetic energy on Fe and 44% on F; and the lowest mode of the waves that double the cell, at X, is 43 cm⁻¹, with 61% of its kinetic energy on F and 39% on Fe. A mode can be low because its atoms are heavy, so these shares needn't show which atom is held most loosely.", "At 600 K its phonons are strongly damped. Heat then also shifts their frequencies, which is left out, and can change the value by a third or more.", "A separate calculation of its harmonic spectrum, by frozen waves, found no imaginary mode at its own wavevectors.", "The remaining notes are on the crystal's structure and ground state.", "The crystal lies 31 meV per atom above another structure of this formula, a measured one (COD 1000476) in space group R-3c.", "In its magnetic order, a distortion shifts atoms by up to 0.01 Å, which is averaged out in the structure that is given."]}, "run_times": {"this_property": ["Drawing of randomly displaced supercells: 2 s on 4 vCPUs (AMD EPYC).", "r²SCAN+U single point, 24 runs (spin-polarised): from 20 s (96 atoms, 2 k-points) to 2.6 min (160 atoms, 6 k-points) on 16 vCPUs, summing to 24 min.", "PBEsol+U single point (32 atoms, 36 k-points, spin-polarised): 21 s on 4 vCPUs (AMD EPYC).", "PBEsol+U single point (32 atoms, 72 k-points, spin-polarised): 27 s on 16 vCPUs (AMD EPYC).", "PBEsol+U relaxation (32 atoms, 36 k-points, spin-polarised, 4 steps): 19 s on 16 vCPUs (AMD EPYC).", "PBEsol+U single point with band energies, 2 runs (32 atoms, 72 k-points, spin-polarised): 26 s (bands at 9 k-points) and 47 s (bands at 29 k-points) on 16 vCPUs (AMD EPYC).", "PBEsol+U DFPT permittivity and Born charges with their ground state (32 atoms, 36 k-points, 144-point k-mesh for the field's response in a reduced basis, spin-polarised): 9.4 min on 16 vCPUs (AMD EPYC).", "phono3py and FourPhonon, phonon Boltzmann transport with three-phonon scattering and randomly sampled four-phonon processes, after a fit of force constants to given forces (16 atoms, 343 three-phonon q-points): 59 s on 16 vCPUs (AMD EPYC).", "Together these used 9.8 vCPU-hours."]}}